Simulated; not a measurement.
{"formula": "HoVO4", "space_group": "I4_1/amd", "property": "the elastic constants, and the bulk, shear and Young's moduli", "method": {"name": "small strains, starting from the crystal as relaxed in LDA", "program": "our DFT code", "run_in": "LDA", "as_run": ["Our DFT code strained the relaxed crystal, in LDA."], "in_general": "The cell is strained slightly along each independent direction, its atoms are relaxed, and the elastic constants are read from the stresses, in the ground state's own method and magnetic order. The moduli are Hill's means for a dense polycrystal at 0 K. They say how a perfect crystal gives at first, and nothing of when it yields or breaks. Our DFT code, VASP or ABINIT gives the forces and stresses, and our own scripts fit the constants to them. Outside our DFT code they also relax the atoms, and they correct VASP's stress for its cutoff.", "caveats": ["Our PAW files hold the 4f electrons of Ho in the core, as those of a trivalent ion, so its 4f moments and levels are left out unless a method treats that shell by name."]}, "notes": ["Our DFT code strained the relaxed crystal, in LDA."], "caution": "Some of these results are doubtful; see the notes after them.", "values": {"bulk_modulus_in_GPa": 160, "shear_modulus_in_GPa": 56, "Young's_modulus_in_GPa": 151}, "structure": {"origin_choice": 2, "cell": {"a": 7.002, "c": 6.153}, "sites": [["Ho", "4a", 0, 0.75, 0.125], ["V", "4b", 0, 0.25, 0.375], ["O", "16h", 0, 0.0644, 0.1984]], "relaxed_in": "LDA", "starting_structure": "a measured one from the Crystallography Open Database"}, "notes_on_the_results": {"notes": ["Elastic constants in GPa (atoms relaxed under strains of about 1%, x along a and y in the plane of a and b): C₁₁ = 292, C₁₂ = 61.2, C₁₃ = 98.1, C₃₃ = 355, C₄₄ = 48.9, C₆₆ = 18.3.", "A polycrystal, by Hill's mean: bulk modulus 160 GPa, shear modulus 56.3 GPa, Young's modulus 151 GPa, Poisson's ratio 0.34. The crystal is so anisotropic that the mean is only a rough guide, since Reuss's and Voigt's bounds put the shear modulus between 44.1 and 68.6 GPa."]}, "run_times": {"this_calculation": ["Our DFT code, LDA relaxation in a fixed cell for the elastic constants, 4 runs (12 atoms, 5×5×5 k-mesh): from 17 s (4 steps) to 36 s (7 steps) on 4 vCPUs (AMD EPYC), summing to 1.7 min."]}}